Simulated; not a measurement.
{"series": "Core levels after adsorption of AlMeCl2 on bare silicides and aluminides", "what_changes": "the compound", "about": "These values are gathered from the members' own records, and the series may have further members that aren't given here. A pair of members is compared in the methods that have both. The methods disagree on it if two put it in opposite orders, each by more than any stated margin, and it's otherwise too close to tell if one is within that margin. Signs are counted likewise. A percentage is null where the mean size is within the margin. Agreement between methods doesn't show that they're right.", "quantities": [{"quantity": "Al 2p3/2 binding energy from the Fermi level, in eV", "methods_and_checks": ["Plane-wave PAW DFT in VASP 6.6.1, as the difference of total energies with and without a core hole, corrected on a surface for the hole's periodic images. Each functional takes the same structure, which r²SCAN+rVV10 in our DFT code relaxed, mostly from a learned potential's proposal. Each element's binding energies are tied to one measured line, so the functionals' agreement on their size shows little, and it's their changes between members that test them. The runs have a frozen core, and on our test molecules r²SCAN's 2p shifts of Al, Si, P and S were on average 6 to 7% larger than all-electron PySCF's, by up to 0.6 eV, and some metals' were off by as large a share or more. A small shift whose initial- and final-state parts nearly cancel can be off by a larger one. A member with unlike atoms of an element gives the sort that its note names. Unless the quantity names an element, that atom can be of another element from one member to the next, as the one that binds comes first. Outside metals each face has its own zero, its vacuum level, so a change of binding energy between faces includes that of their potentials, and spectra wouldn't show it as it stands. Members can differ in their site and coverage, and their own records have the known errors."], "members": [{"member": "bare CoSi₂(111), ending in a Si–Co–Si trilayer", "note": "2p3/2 of Al in AlMeCl2, bonded to C and 2 Cl, and to Co of the surface; its sort is unchecked against measurements", "r²SCAN": 73.48, "RPBE": 73.48, "PBEsol": 73.43}, {"member": "bare NiSi(010), in the setting Pnma, whose b is the shortest axis", "note": "2p3/2 of Al in AlMeCl2, bonded to C and 2 Cl, and to Si of the surface; its sort is unchecked against measurements", "r²SCAN": 73.53, "RPBE": 73.51, "PBEsol": 73.45}, {"member": "bare NiAl(110)", "note": "2p3/2 of Al in AlMeCl2, bonded to C and 2 Cl, and to Ni of the surface; its sort is unchecked against measurements", "r²SCAN": 73.31, "RPBE": 73.31, "PBEsol": 73.25}, {"member": "bare RuAl(110)", "note": "2p3/2 of Al in AlMeCl2, bonded to C and 2 Cl, and to 2 Ru and Al of the surface; its sort is unchecked against measurements", "r²SCAN": 73.22, "RPBE": 73.21, "PBEsol": 73.15}], "agreement": {"margin": 0.1, "all methods": {"on_each_member's_sign": {"agree": 4, "disagree": 0}, "on_each_pair's_order": {"agree": 4, "disagree": 0, "too_close_to_tell": 2}}, "RPBE against r²SCAN": {"on_each_member's_sign": {"agree": 4, "disagree": 0}, "on_each_pair's_order": {"agree": 4, "disagree": 0, "too_close_to_tell": 2}, "mean_difference": -0.0075, "mean_absolute_difference_as_percent_of_the_mean_size": 0.0, "mean_absolute_difference_in_changes_between_members_as_percent_of_their_mean_size": 6.4}, "PBEsol against r²SCAN": {"on_each_member's_sign": {"agree": 4, "disagree": 0}, "on_each_pair's_order": {"agree": 4, "disagree": 0, "too_close_to_tell": 2}, "mean_difference": -0.065, "mean_absolute_difference_as_percent_of_the_mean_size": 0.1, "mean_absolute_difference_in_changes_between_members_as_percent_of_their_mean_size": 9.1}}}, {"quantity": "shift from free AlMeCl2's Al bonded to C and 2 Cl, in eV", "methods_and_checks": ["Plane-wave PAW DFT in VASP 6.6.1, as the difference of total energies with and without a core hole, corrected on a surface for the hole's periodic images. Each functional takes the same structure, which r²SCAN+rVV10 in our DFT code relaxed, mostly from a learned potential's proposal. Each element's binding energies are tied to one measured line, so the functionals' agreement on their size shows little, and it's their changes between members that test them. The runs have a frozen core, and on our test molecules r²SCAN's 2p shifts of Al, Si, P and S were on average 6 to 7% larger than all-electron PySCF's, by up to 0.6 eV, and some metals' were off by as large a share or more. A small shift whose initial- and final-state parts nearly cancel can be off by a larger one. A member with unlike atoms of an element gives the sort that its note names. Unless the quantity names an element, that atom can be of another element from one member to the next, as the one that binds comes first. Outside metals each face has its own zero, its vacuum level, so a change of binding energy between faces includes that of their potentials, and spectra wouldn't show it as it stands. Members can differ in their site and coverage, and their own records have the known errors."], "members": [{"member": "bare CoSi₂(111), ending in a Si–Co–Si trilayer", "note": "2p3/2 of Al in AlMeCl2, bonded to C and 2 Cl, and to Co of the surface; counted from free AlMeCl2's Al bonded to C and 2 Cl; its sort is unchecked against measurements", "r²SCAN": -2.77, "RPBE": -2.83, "PBEsol": -2.76}, {"member": "bare NiSi(010), in the setting Pnma, whose b is the shortest axis", "note": "2p3/2 of Al in AlMeCl2, bonded to C and 2 Cl, and to Si of the surface; counted from free AlMeCl2's Al bonded to C and 2 Cl; its sort is unchecked against measurements", "r²SCAN": -3.29, "RPBE": -3.31, "PBEsol": -3.2}, {"member": "bare NiAl(110)", "note": "2p3/2 of Al in AlMeCl2, bonded to C and 2 Cl, and to Ni of the surface; counted from free AlMeCl2's Al bonded to C and 2 Cl; its sort is unchecked against measurements", "r²SCAN": -3.41, "RPBE": -3.44, "PBEsol": -3.32}, {"member": "bare RuAl(110)", "note": "2p3/2 of Al in AlMeCl2, bonded to C and 2 Cl, and to 2 Ru and Al of the surface; counted from free AlMeCl2's Al bonded to C and 2 Cl; its sort is unchecked against measurements", "r²SCAN": -3.58, "RPBE": -3.57, "PBEsol": -3.44}], "agreement": {"margin": 0.1, "all methods": {"on_each_member's_sign": {"agree": 4, "disagree": 0}, "on_each_pair's_order": {"agree": 6, "disagree": 0}}, "RPBE against r²SCAN": {"on_each_member's_sign": {"agree": 4, "disagree": 0}, "on_each_pair's_order": {"agree": 6, "disagree": 0}, "mean_difference": -0.025, "mean_absolute_difference_as_percent_of_the_mean_size": 0.9, "mean_absolute_difference_in_changes_between_members_as_percent_of_their_mean_size": 8.6}, "PBEsol against r²SCAN": {"on_each_member's_sign": {"agree": 4, "disagree": 0}, "on_each_pair's_order": {"agree": 6, "disagree": 0}, "mean_difference": 0.0825, "mean_absolute_difference_as_percent_of_the_mean_size": 2.5, "mean_absolute_difference_in_changes_between_members_as_percent_of_their_mean_size": 15.3}}}, {"quantity": "Cl 2p3/2 binding energy from the Fermi level, in eV", "methods_and_checks": ["Plane-wave PAW DFT in VASP 6.6.1, as the difference of total energies with and without a core hole, corrected on a surface for the hole's periodic images. Each functional takes the same structure, which r²SCAN+rVV10 in our DFT code relaxed, mostly from a learned potential's proposal. Each element's binding energies are tied to one measured line, so the functionals' agreement on their size shows little, and it's their changes between members that test them. The runs have a frozen core, and on our test molecules r²SCAN's 2p shifts of Al, Si, P and S were on average 6 to 7% larger than all-electron PySCF's, by up to 0.6 eV, and some metals' were off by as large a share or more. A small shift whose initial- and final-state parts nearly cancel can be off by a larger one. A member with unlike atoms of an element gives the sort that its note names. Unless the quantity names an element, that atom can be of another element from one member to the next, as the one that binds comes first. Outside metals each face has its own zero, its vacuum level, so a change of binding energy between faces includes that of their potentials, and spectra wouldn't show it as it stands. Members can differ in their site and coverage, and their own records have the known errors."], "members": [{"member": "bare CoSi₂(111), ending in a Si–Co–Si trilayer", "note": "2p3/2 of Cl in AlMeCl2, bonded to Al, and to Si of the surface; its sort is unchecked against measurements", "r²SCAN": 199.02, "RPBE": 199.03, "PBEsol": 199.05}, {"member": "bare NiSi(010), in the setting Pnma, whose b is the shortest axis", "note": "2p3/2 of Cl in AlMeCl2, bonded to Al, and to Si of the surface; its sort is unchecked against measurements", "r²SCAN": 199.51, "RPBE": 199.47, "PBEsol": 199.48}, {"member": "bare NiAl(110)", "note": "2p3/2 of Cl in AlMeCl2, bonded to Al, and to Al of the surface; its sort is unchecked against measurements", "r²SCAN": 198.87, "RPBE": 198.89, "PBEsol": 198.91}, {"member": "bare RuAl(110)", "note": "2p3/2 of Cl in AlMeCl2, bonded to Al, and to Ru of the surface; its sort is unchecked against measurements", "r²SCAN": 198.75, "RPBE": 198.79, "PBEsol": 198.81}], "agreement": {"margin": 0.1, "all methods": {"on_each_member's_sign": {"agree": 4, "disagree": 0}, "on_each_pair's_order": {"agree": 5, "disagree": 0, "too_close_to_tell": 1}}, "RPBE against r²SCAN": {"on_each_member's_sign": {"agree": 4, "disagree": 0}, "on_each_pair's_order": {"agree": 5, "disagree": 0, "too_close_to_tell": 1}, "mean_difference": 0.0075, "mean_absolute_difference_as_percent_of_the_mean_size": 0.0, "mean_absolute_difference_in_changes_between_members_as_percent_of_their_mean_size": 10.3}, "PBEsol against r²SCAN": {"on_each_member's_sign": {"agree": 4, "disagree": 0}, "on_each_pair's_order": {"agree": 5, "disagree": 0, "too_close_to_tell": 1}, "mean_difference": 0.025, "mean_absolute_difference_as_percent_of_the_mean_size": 0.0, "mean_absolute_difference_in_changes_between_members_as_percent_of_their_mean_size": 11.5}}}, {"quantity": "shift from free AlMeCl2's Cl bonded to Al, in eV", "methods_and_checks": ["Plane-wave PAW DFT in VASP 6.6.1, as the difference of total energies with and without a core hole, corrected on a surface for the hole's periodic images. Each functional takes the same structure, which r²SCAN+rVV10 in our DFT code relaxed, mostly from a learned potential's proposal. Each element's binding energies are tied to one measured line, so the functionals' agreement on their size shows little, and it's their changes between members that test them. The runs have a frozen core, and on our test molecules r²SCAN's 2p shifts of Al, Si, P and S were on average 6 to 7% larger than all-electron PySCF's, by up to 0.6 eV, and some metals' were off by as large a share or more. A small shift whose initial- and final-state parts nearly cancel can be off by a larger one. A member with unlike atoms of an element gives the sort that its note names. Unless the quantity names an element, that atom can be of another element from one member to the next, as the one that binds comes first. Outside metals each face has its own zero, its vacuum level, so a change of binding energy between faces includes that of their potentials, and spectra wouldn't show it as it stands. Members can differ in their site and coverage, and their own records have the known errors."], "members": [{"member": "bare CoSi₂(111), ending in a Si–Co–Si trilayer", "note": "2p3/2 of Cl in AlMeCl2, bonded to Al, and to Si of the surface; counted from free AlMeCl2's Cl bonded to Al; its sort is unchecked against measurements", "r²SCAN": -1.59, "RPBE": -1.73, "PBEsol": -1.66}, {"member": "bare NiSi(010), in the setting Pnma, whose b is the shortest axis", "note": "2p3/2 of Cl in AlMeCl2, bonded to Al, and to Si of the surface; counted from free AlMeCl2's Cl bonded to Al; its sort is unchecked against measurements", "r²SCAN": -1.67, "RPBE": -1.81, "PBEsol": -1.7}, {"member": "bare NiAl(110)", "note": "2p3/2 of Cl in AlMeCl2, bonded to Al, and to Al of the surface; counted from free AlMeCl2's Cl bonded to Al; its sort is unchecked against measurements", "r²SCAN": -2.2, "RPBE": -2.31, "PBEsol": -2.18}, {"member": "bare RuAl(110)", "note": "2p3/2 of Cl in AlMeCl2, bonded to Al, and to Ru of the surface; counted from free AlMeCl2's Cl bonded to Al; its sort is unchecked against measurements", "r²SCAN": -2.41, "RPBE": -2.45, "PBEsol": -2.3}], "agreement": {"margin": 0.1, "all methods": {"on_each_member's_sign": {"agree": 4, "disagree": 0}, "on_each_pair's_order": {"agree": 5, "disagree": 0, "too_close_to_tell": 1}}, "RPBE against r²SCAN": {"on_each_member's_sign": {"agree": 4, "disagree": 0}, "on_each_pair's_order": {"agree": 5, "disagree": 0, "too_close_to_tell": 1}, "mean_difference": -0.107, "mean_absolute_difference_as_percent_of_the_mean_size": 5.5, "mean_absolute_difference_in_changes_between_members_as_percent_of_their_mean_size": 11.0}, "PBEsol against r²SCAN": {"on_each_member's_sign": {"agree": 4, "disagree": 0}, "on_each_pair's_order": {"agree": 5, "disagree": 0, "too_close_to_tell": 1}, "mean_difference": 0.0075, "mean_absolute_difference_as_percent_of_the_mean_size": 2.9, "mean_absolute_difference_in_changes_between_members_as_percent_of_their_mean_size": 19.7}}}, {"quantity": "C 1s binding energy from the Fermi level, in eV", "methods_and_checks": ["Plane-wave PAW DFT in VASP 6.6.1, as the difference of total energies with and without a core hole, corrected on a surface for the hole's periodic images. Each functional takes the same structure, which r²SCAN+rVV10 in our DFT code relaxed, mostly from a learned potential's proposal. Each element's binding energies are tied to one measured line, so the functionals' agreement on their size shows little, and it's their changes between members that test them. The runs have a frozen core, and on our test molecules r²SCAN's 2p shifts of Al, Si, P and S were on average 6 to 7% larger than all-electron PySCF's, by up to 0.6 eV, and some metals' were off by as large a share or more. A small shift whose initial- and final-state parts nearly cancel can be off by a larger one. A member with unlike atoms of an element gives the sort that its note names. Unless the quantity names an element, that atom can be of another element from one member to the next, as the one that binds comes first. Outside metals each face has its own zero, its vacuum level, so a change of binding energy between faces includes that of their potentials, and spectra wouldn't show it as it stands. Members can differ in their site and coverage, and their own records have the known errors."], "members": [{"member": "bare CoSi₂(111), ending in a Si–Co–Si trilayer", "note": "1s of C in AlMeCl2, bonded to 3 H and Al; its sort is unchecked against measurements", "r²SCAN": 283.03, "RPBE": 283.16, "PBEsol": 283.21}, {"member": "bare NiSi(010), in the setting Pnma, whose b is the shortest axis", "note": "1s of C in AlMeCl2, bonded to 3 H and Al; its own record has a doubt; its sort is unchecked against measurements", "r²SCAN": 283.54, "RPBE": 283.64, "PBEsol": 283.62}, {"member": "bare NiAl(110)", "note": "1s of C in AlMeCl2, bonded to 3 H and Al; its sort is unchecked against measurements", "r²SCAN": 283.06, "RPBE": 283.16, "PBEsol": 283.19}, {"member": "bare RuAl(110)", "note": "1s of C in AlMeCl2, bonded to 3 H and Al; its sort is unchecked against measurements", "r²SCAN": 282.96, "RPBE": 283.05, "PBEsol": 283.06}], "agreement": {"margin": 0.1, "all methods": {"on_each_member's_sign": {"agree": 4, "disagree": 0}, "on_each_pair's_order": {"agree": 3, "disagree": 0, "too_close_to_tell": 3}}, "RPBE against r²SCAN": {"on_each_member's_sign": {"agree": 4, "disagree": 0}, "on_each_pair's_order": {"agree": 3, "disagree": 0, "too_close_to_tell": 3}, "mean_difference": 0.105, "mean_absolute_difference_as_percent_of_the_mean_size": 0.0, "mean_absolute_difference_in_changes_between_members_as_percent_of_their_mean_size": 6.8}, "PBEsol against r²SCAN": {"on_each_member's_sign": {"agree": 4, "disagree": 0}, "on_each_pair's_order": {"agree": 3, "disagree": 0, "too_close_to_tell": 3}, "mean_difference": 0.123, "mean_absolute_difference_as_percent_of_the_mean_size": 0.0, "mean_absolute_difference_in_changes_between_members_as_percent_of_their_mean_size": 18.6}}}, {"quantity": "shift from free AlMeCl2's C bonded to 3 H and Al, in eV", "methods_and_checks": ["Plane-wave PAW DFT in VASP 6.6.1, as the difference of total energies with and without a core hole, corrected on a surface for the hole's periodic images. Each functional takes the same structure, which r²SCAN+rVV10 in our DFT code relaxed, mostly from a learned potential's proposal. Each element's binding energies are tied to one measured line, so the functionals' agreement on their size shows little, and it's their changes between members that test them. The runs have a frozen core, and on our test molecules r²SCAN's 2p shifts of Al, Si, P and S were on average 6 to 7% larger than all-electron PySCF's, by up to 0.6 eV, and some metals' were off by as large a share or more. A small shift whose initial- and final-state parts nearly cancel can be off by a larger one. A member with unlike atoms of an element gives the sort that its note names. Unless the quantity names an element, that atom can be of another element from one member to the next, as the one that binds comes first. Outside metals each face has its own zero, its vacuum level, so a change of binding energy between faces includes that of their potentials, and spectra wouldn't show it as it stands. Members can differ in their site and coverage, and their own records have the known errors."], "members": [{"member": "bare CoSi₂(111), ending in a Si–Co–Si trilayer", "note": "1s of C in AlMeCl2, bonded to 3 H and Al; counted from free AlMeCl2's C bonded to 3 H and Al; its sort is unchecked against measurements", "r²SCAN": -2.05, "RPBE": -2.12, "PBEsol": -2.06}, {"member": "bare NiSi(010), in the setting Pnma, whose b is the shortest axis", "note": "1s of C in AlMeCl2, bonded to 3 H and Al; counted from free AlMeCl2's C bonded to 3 H and Al; its own record has a doubt; its sort is unchecked against measurements", "r²SCAN": -2.11, "RPBE": -2.17, "PBEsol": -2.12}, {"member": "bare NiAl(110)", "note": "1s of C in AlMeCl2, bonded to 3 H and Al; counted from free AlMeCl2's C bonded to 3 H and Al; its sort is unchecked against measurements", "r²SCAN": -2.49, "RPBE": -2.57, "PBEsol": -2.47}, {"member": "bare RuAl(110)", "note": "1s of C in AlMeCl2, bonded to 3 H and Al; counted from free AlMeCl2's C bonded to 3 H and Al; its sort is unchecked against measurements", "r²SCAN": -2.67, "RPBE": -2.71, "PBEsol": -2.61}], "agreement": {"margin": 0.1, "all methods": {"on_each_member's_sign": {"agree": 4, "disagree": 0}, "on_each_pair's_order": {"agree": 5, "disagree": 0, "too_close_to_tell": 1}}, "RPBE against r²SCAN": {"on_each_member's_sign": {"agree": 4, "disagree": 0}, "on_each_pair's_order": {"agree": 5, "disagree": 0, "too_close_to_tell": 1}, "mean_difference": -0.0625, "mean_absolute_difference_as_percent_of_the_mean_size": 2.7, "mean_absolute_difference_in_changes_between_members_as_percent_of_their_mean_size": 5.8}, "PBEsol against r²SCAN": {"on_each_member's_sign": {"agree": 4, "disagree": 0}, "on_each_pair's_order": {"agree": 5, "disagree": 0, "too_close_to_tell": 1}, "mean_difference": 0.015, "mean_absolute_difference_as_percent_of_the_mean_size": 1.1, "mean_absolute_difference_in_changes_between_members_as_percent_of_their_mean_size": 10.7}}}, {"quantity": "shift from the substrate's own line, of a surface atom that the species has changed, in eV", "methods_and_checks": ["Plane-wave PAW DFT in VASP 6.6.1, as the difference of total energies with and without a core hole, corrected on a surface for the hole's periodic images. Each functional takes the same structure, which r²SCAN+rVV10 in our DFT code relaxed, mostly from a learned potential's proposal. Each element's binding energies are tied to one measured line, so the functionals' agreement on their size shows little, and it's their changes between members that test them. The runs have a frozen core, and on our test molecules r²SCAN's 2p shifts of Al, Si, P and S were on average 6 to 7% larger than all-electron PySCF's, by up to 0.6 eV, and some metals' were off by as large a share or more. A small shift whose initial- and final-state parts nearly cancel can be off by a larger one. A member with unlike atoms of an element gives the sort that its note names. Unless the quantity names an element, that atom can be of another element from one member to the next, as the one that binds comes first. Outside metals each face has its own zero, its vacuum level, so a change of binding energy between faces includes that of their potentials, and spectra wouldn't show it as it stands. Members can differ in their site and coverage, and their own records have the known errors."], "members": [{"member": "bare CoSi₂(111), ending in a Si–Co–Si trilayer", "note": "2p3/2 of surface Co bonded to 7 Si, and to Al of the species; its sort is unchecked against measurements", "r²SCAN": 0.16, "RPBE": 0.13, "PBEsol": 0.13}, {"member": "bare NiSi(010), in the setting Pnma, whose b is the shortest axis", "note": "2p3/2 of surface Ni bonded to 4 Si, and to Cl of the species; its sort is unchecked against measurements", "r²SCAN": -0.85, "RPBE": -0.83, "PBEsol": -0.82}, {"member": "bare NiAl(110)", "note": "2p3/2 of surface Ni bonded to 6 Al and 4 Ni, and to Al of the species; its sort is unchecked against measurements", "r²SCAN": 0.32, "RPBE": 0.27, "PBEsol": 0.25}, {"member": "bare RuAl(110)", "note": "3d5/2 of surface Ru bonded to 6 Al and 4 Ru, and to Cl and Al of the species; its sort is unchecked against measurements", "r²SCAN": 0.14, "RPBE": 0.13, "PBEsol": 0.14}], "agreement": {"margin": 0.1, "all methods": {"on_each_member's_sign": {"agree": 4, "disagree": 0}, "on_each_pair's_order": {"agree": 5, "disagree": 0, "too_close_to_tell": 1}}, "RPBE against r²SCAN": {"on_each_member's_sign": {"agree": 4, "disagree": 0}, "on_each_pair's_order": {"agree": 5, "disagree": 0, "too_close_to_tell": 1}, "mean_difference": -0.0175, "mean_absolute_difference_as_percent_of_the_mean_size": 7.5, "mean_absolute_difference_in_changes_between_members_as_percent_of_their_mean_size": 6.5}, "PBEsol against r²SCAN": {"on_each_member's_sign": {"agree": 4, "disagree": 0}, "on_each_pair's_order": {"agree": 5, "disagree": 0, "too_close_to_tell": 1}, "mean_difference": -0.0175, "mean_absolute_difference_as_percent_of_the_mean_size": 8.8, "mean_absolute_difference_in_changes_between_members_as_percent_of_their_mean_size": 9.3}}}]}